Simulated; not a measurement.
{"title": "A matched pair for the selective deposition of HfO₂: HfCl₄, with IMe as the inhibitor, on Ru(0001) and on HfO₂", "precursor": "HfCl₄ [hafnium tetrachloride]", "inhibitor": "IMe [1,3-dimethylimidazol-2-ylidene]", "co-reactant": "H₂O [water]", "series": ["Selective deposition: HfCl₄ [hafnium tetrachloride], after each inhibitor, on two surfaces. The first is bare Ru(0001), and the second is amorphous HfO₂ with 6.7 OH per nm²"], "method": "Plane-wave PAW DFT, on periodic slabs. Learned potentials quenched any glass and proposed the poses and paths, and r²SCAN+rVV10 refined the lowest, so it gives the structures, bond lengths and charges. The other functionals' energies are single points on those structures, with hybrids only where the slab has a gap. A lower pose or path may exist, and only a few sorts of first reaction were searched. On a layer those were up to three sorts at what is left of the surface, and one attack on the inhibitor.", "known_errors": "Such calculations failed our test of whether they predict a measured selectivity. A kinetic rule, which we fixed beforehand, turned their energies into a call of growth on one surface, on the other, or with no selectivity. It was right for 22 of 50 published cases (44%), where always saying “no selectivity” is right for 25. Of the 25 selective cases it got 6 and had 3 backwards, and it called 9 of the other 25 selective. Where all the functionals agreed it was right for 19 of 38. On 24 further cases it got 11, as does that same guess. This tests the slabs, the energies and that rule together, and says nothing of any one energy's accuracy. The simpler comparisons of rates that are given here weren't tested themselves, and neither they nor the methods' agreement should be read as a forecast of whether or where a film grows. Each surface is one small, ideal patch, which is taken to stay as it is. A rate is that of the most reactive site that was found, however scarce, so a face with few such sites can seem as reactive as one with many. Steps, grain boundaries, dirt, later reactions, the precursor's decomposition in the gas and the growth of nuclei are left out, so a ratio of first steps' rates isn't a film's selectivity. This method's transition states missed our check against measurements: r²SCAN+rVV10 put 18 of 19, mostly of small molecules on silicon and metals, lower against the gas than experiments do, and was off by 0.38 eV on average (76% of their mean size, or 3.7 decades in a rate at 250 °C), and rev-vdW-DF2 by 0.30 eV (59%). A second check judged r²SCAN+rVV10's mean errors by pass marks that we fixed beforehand. Its measurements are mostly of small molecules, and its desorptions mostly of weakly bound ones, near 200 K. The 55 free-energy barriers to desorption from metals were 22% off, mostly too high, which passes, but is no better than guessing one value for all (rev-vdW-DF2 was 30% off, mostly too low, and misses). Without Au and Ag r²SCAN+rVV10's error is 32%, which would miss. The 31 on bare oxides and graphite were 18% off, which passes (rev-vdW-DF2 was 29% off, and misses). The 20 prefactors of desorption were 1.5 decades off, mostly too high, which only just passes, but is no better than guessing one value for all. The 16 free-energy barriers to a first reaction on metals were 26% off, mostly too low, which misses (rev-vdW-DF2 was 26% off, mostly too low, and misses). The 14 free-energy barriers to a layer's decomposition on metals were 51% off, mostly too high, which misses, and is no better than guessing one value for all (rev-vdW-DF2 was 50% off, and misses). The worst was four times too high, in a perfect layer that left its fragments no free site, and 3 more layers gave no value. The 10 chances that a precursor reacts at a collision were 4.2 decades off, too high in 8, which misses, and is no better than guessing one value for all (rev-vdW-DF2 was 4.0 decades off, too high in 8, and misses). About half of those references are our estimates from the dose that saturates a face, whereas the calculation is for its best site. The 12 chances that H₂ or CH₄ reacts at a collision with a metal were 1.6 decades off, too high in 12, which passes (rev-vdW-DF2 was 1.0 decades off, too high in 10, and passes). The 43 full layers' densities were 27% off, which misses. On metals the outcome was right for 42 of 43 molecules that react on heating, and 18 of 27 that leave whole, which misses. Another 5 of its slowest cases hadn't ended. No rate was checked for a precursor of Mo, Ru or Hf, on a native oxide, or for any precursor on a layer.", "definitions": "Energies are electronic ones, in eV, with no zero-point term. A binding energy, a top and a reaction energy count from the surface and the molecule apart, and are negative where they lie lower. A reaction's top is its highest saddle, or what stands in for one, and its products may lie higher still. Its barrier is that top above the whole molecule's bound state, as it's given. No barrier was searched between that state and the gas or a path's start, so the desorption barrier is taken as the binding's size. A reaction's values are those of the site where its path was followed, and its product may lie lower at another. A table of the fastest reaction's rates takes each method's own fastest at each temperature. But on a layer each reaction's way in from the gas was followed too, and gives the top where it's the harder step. A layer's loss counts from the intact layer, with any co-reactant apart. It's that of one of the better-held molecules, so a weaker one may go sooner, and the last ones later. A method that has no value for it is given r²SCAN+rVV10's in the fates. Those and the uptakes are a freshly dosed layer's, before any co-reactant. A star marks what is bound to the surface, and ·H a molecule or ligand that has taken up a hydrogen.", "rates": {"about": "Rates are by transition-state theory, from each named method's energies on r²SCAN+rVV10's structures, with a value for each temperature. The spread is the range of the methods' logarithms. rev-vdW-DF2 and optB88-vdW are close kin, so their agreement shows little. Gases are ideal, with their translation, rigid rotation, symmetry number and spin. Calculated vibrations are r²SCAN+rVV10's harmonic ones, of the whole molecule and of the surface's light atoms that it engages. A small imaginary one counts as real, and any under 50 cm⁻¹ is raised to that. Vibrations from the clean face are r²SCAN+rVV10's harmonic ones for the same sort of state without the inhibitor, so they leave out any entropy that crowding takes. Estimated vibrations come from a rule of ours, which turns a gas's rigid motions into soft vibrations and is fitted to calculated ones, so their prefactors are only typical ones. On 919 calculated states, most of them outside that fit, it misses the free energy's thermal part by 12% on average (about 13-fold in a rate at 280 °C), and by far more with bulky ligands, so it's shifted to match a like calculated state where there is one. Every site is taken to cover 0.2 nm², to match the calculated one, to ignore its neighbours and to trap each molecule that strikes it while it's empty. Desorption follows from that by detailed balance. “At once” marks a constant over kT/h, about 10¹³ s⁻¹, where this theory fails and no spread is given. A reaction's rate is how fast an unreacted site is converted for good, if that were its only reaction. A product can fall back until its by-product leaves, or until a further step uses it up, which is assumed to take a second. Only the time that a site spends unreacted is counted, so a rate can exceed that step's. A layer's group that leaves as a molecule counts as lost only once it's in the gas. An H atom that splits off an arriving molecule on a metal is assumed not to return. The rate includes the wait for a molecule, so it can't exceed the collisions, and methods that all reach that limit may still differ on the barrier. Tunnelling, other conformers and a weakly bound molecule's free gliding are left out, so the spread isn't the whole error. These are single steps on an ideal face, and not rates of growth.", "celsius": [150, 250, 350], "pressures_Pa": {"precursor": 10, "inhibitor": 100, "co-reactant": 100}}, "surfaces": {"Ru(0001)": {"is": "bare Ru(0001)", "work_function_eV": {"r²SCAN+rVV10": 5.15}}, "HfO₂": {"is": "amorphous HfO₂ with 6.7 OH per nm²", "note": "This is one patch of 1.2 nm² of one glass, whose sites differ from each other and from other patches'.", "slab's_band_edges_from_the_vacuum_eV": {"r²SCAN+rVV10": {"highest_filled": -5.69, "lowest_empty": -1.4}, "HSE06-D3(BJ)": {"highest_filled": -6.39, "lowest_empty": -1.07}}}}, "precursor_on_the_clean_surfaces": {"Ru(0001)": {"cell": "1.01 nm², 64 atoms before the gas, 3×3 k-points and 510 eV", "whole_molecule": {"held_by": "4 bonds between its Hf and the face's Ru and 3 bonds between its Cl and the face's Ru", "shortest_distances_Å": {"its Hf to the face's Ru": 2.54, "its Cl to the face's Ru": 2.45}, "its_most_stretched_bond": "Hf–Cl, by 10%", "bader_charge_of_the_bound_molecule_e": -0.32, "binding_energy_eV": {"r²SCAN+rVV10": -2.91, "rev-vdW-DF2": -2.4, "optB88-vdW": -2.38, "spread": "0.53 eV (18%)"}, "vibrations": "calculated", "desorption": {"log10_prefactor_per_second_at_250_C": 17.1, "log10_rate_constant_per_second": {"r²SCAN+rVV10": [-16.3, -9.9, -5.6], "rev-vdW-DF2": [-10.2, -5.0, -1.4], "optB88-vdW": [-9.9, -4.7, -1.2], "spread": [6.4, 5.2, 4.4]}}}, "fastest_reaction_by_r²SCAN+rVV10_at_250_C": {"equation": "HfCl₄ → HfCl₃* + Cl*", "doubts": ["Some of these results are doubtful; see the notes after them."], "sort": "scission of its Hf–Cl bond", "lengths_at_its_top_Å": {"Hf–Cl, parting": 4.21}, "bader_charge_of_the_gas's_atoms_at_its_end_e": -0.28, "reaction_energy_eV": {"r²SCAN+rVV10": -2.92, "rev-vdW-DF2": -2.41, "optB88-vdW": -2.32, "spread": "0.60 eV (21%)"}, "vibrations": "calculated", "log10_prefactor_per_second_at_250_C": 12.7, "notes_on_the_results": {"doubts": ["By r²SCAN+rVV10 at 250 °C its product mostly falls back, so its rate rests on the assumed further step, and would be higher if that is quicker, as when its parts move apart on the metal or one of them desorbs.", "Its saddle is very loose, or another motion's."]}}}, "HfO₂": {"cell": "1.19 nm², 105 atoms before the gas, 1×1 k-points and 540 eV", "whole_molecule": {"held_by": "2 bonds between its Hf and the face's O, 1 bond between its Cl and the face's Hf and 2 hydrogen bonds between its Cl and the face's H", "shortest_distances_Å": {"its Hf to the face's O": 2.13, "its Cl to the face's Hf": 2.75, "its Cl to the face's H": 2.24}, "its_most_stretched_bond": "Hf–Cl, by 9%", "bader_charge_of_the_bound_molecule_e": -0.12, "binding_energy_eV": {"r²SCAN+rVV10": -2.85, "rev-vdW-DF2": -2.36, "optB88-vdW": -2.59, "HSE06-D3(BJ)": -3.03, "ωB97M-V": -3.01, "spread": "0.67 eV (24%)"}, "vibrations": "calculated", "desorption": {"log10_prefactor_per_second_at_250_C": 17.6, "log10_rate_constant_per_second": {"r²SCAN+rVV10": [-15.0, -8.7, -4.5], "rev-vdW-DF2": [-9.2, -4.1, -0.6], "optB88-vdW": [-11.9, -6.3, -2.5], "HSE06-D3(BJ)": [-17.2, -10.5, -6.0], "ωB97M-V": [-16.9, -10.3, -5.9], "spread": [8.0, 6.4, 5.4]}}}, "fastest_reaction_by_r²SCAN+rVV10_at_250_C": {"equation": "O–H* + HfCl₄ → O–HfCl₃* + HCl", "sort": "exchange of its Cl with the face's O–H", "lengths_at_its_top_Å": {"O–H, parting": 1.39, "H–Cl, forming": 1.43, "Hf–O, forming": 1.88}, "reaction_energy_with_the_by_product_in_the_gas_eV": {"r²SCAN+rVV10": -1.53, "rev-vdW-DF2": -1.23, "optB88-vdW": -1.38, "HSE06-D3(BJ)": -1.68, "ωB97M-V": -1.65, "spread": "0.45 eV (29%)"}, "desorption_barrier_of_the_by_product_eV": {"r²SCAN+rVV10": 0.39, "rev-vdW-DF2": 0.37, "optB88-vdW": 0.41, "HSE06-D3(BJ)": 0.42, "ωB97M-V": 0.34, "spread": "0.08 eV (21%)"}, "vibrations": "calculated", "log10_prefactor_per_second_at_250_C": 12.5}, "other_reactions": [{"equation": "HfCl₄ → HfCl₃* + Cl*", "r²SCAN+rVV10": {"reaction_energy_eV": -2.65}, "notes_on_the_results": {"doubts": ["At 250 °C its product mostly falls back."]}}]}}, "inhibitor_on_the_clean_surfaces": {"Ru(0001)": {"cell": "1.01 nm², 64 atoms before the gas, 3×3 k-points and 510 eV", "whole_molecule": {"held_by": "2 bonds between its N and the face's Ru and 5 bonds between its C and the face's Ru", "shortest_distances_Å": {"its N to the face's Ru": 2.07, "its C to the face's Ru": 2.12}, "its_most_stretched_bond": "N–C, by 7%", "bader_charge_of_the_bound_molecule_e": -0.5, "binding_energy_eV": {"r²SCAN+rVV10": -3.14, "rev-vdW-DF2": -2.76, "optB88-vdW": -2.58, "spread": "0.56 eV (18%)"}, "vibrations": "calculated", "desorption": {"log10_prefactor_per_second_at_250_C": 19.6, "log10_rate_constant_per_second": {"r²SCAN+rVV10": [-17.5, -10.4, -5.6], "rev-vdW-DF2": [-13.1, -6.8, -2.6], "optB88-vdW": [-11.0, -5.1, -1.1], "spread": [6.5, 5.3, 4.5]}}}, "fastest_reaction_by_r²SCAN+rVV10_at_250_C": {"equation": "IMe → C₅H₇N₂* + H*, by C–H scission", "doubts": ["Some of these results are doubtful; see the notes after them."], "sort": "scission of one of its C–H bonds", "lengths_at_its_top_Å": {"C–H, parting": 1.46}, "bader_charge_of_the_gas's_atoms_at_its_end_e": -0.5, "reaction_energy_eV": {"r²SCAN+rVV10": -3.33, "rev-vdW-DF2": -2.96, "optB88-vdW": -2.88, "spread": "0.45 eV (14%)"}, "vibrations": "calculated", "log10_prefactor_per_second_at_250_C": 14.3, "notes_on_the_results": {"doubts": ["By r²SCAN+rVV10 at 250 °C its H could return within a second, so its rate holds only if that H is carried off.", "Its reaction energy is that of a lower form of the product, to which no way was calculated."]}}}, "HfO₂": {"cell": "1.19 nm², 105 atoms before the gas, 1×1 k-points and 540 eV", "whole_molecule": {"held_by": "1 bond between its C and the face's Hf", "shortest_distances_Å": {"its C to the face's Hf": 2.48}, "bader_charge_of_the_bound_molecule_e": 0.09, "binding_energy_eV": {"r²SCAN+rVV10": -1.7, "rev-vdW-DF2": -1.5, "optB88-vdW": -1.74, "HSE06-D3(BJ)": -1.81, "ωB97M-V": -1.78, "spread": "0.31 eV (18%)"}, "vibrations": "calculated", "desorption": {"log10_prefactor_per_second_at_250_C": 17.8, "log10_rate_constant_per_second": {"r²SCAN+rVV10": [-0.9, 2.7, 5.1], "rev-vdW-DF2": [1.5, 4.6, 6.7], "optB88-vdW": [-1.3, 2.4, 4.8], "HSE06-D3(BJ)": [-2.2, 1.6, 4.2], "ωB97M-V": [-1.9, 1.9, 4.5], "spread": [3.7, 3.0, 2.5]}}}, "fastest_reaction_by_r²SCAN+rVV10_at_250_C": {"equation": "O–H* + IMe → O* and (IMe·H)* (one of its paths)", "doubts": ["Some of these results are doubtful; see the notes after them."], "sort": "protonation of its carbene by the face's O–H", "lengths_at_its_top_Å": {"O–H, parting": 1.13, "H–C, forming": 1.52}, "bader_charge_of_the_gas's_atoms_at_its_end_e": 0.69, "reaction_energy_eV": {"r²SCAN+rVV10": -1.86, "rev-vdW-DF2": -1.78, "optB88-vdW": -2.04, "HSE06-D3(BJ)": -1.9, "ωB97M-V": -1.8, "spread": "0.26 eV (14%)"}, "vibrations": "calculated", "log10_prefactor_per_second_at_250_C": 13.1, "notes_on_the_results": {"doubts": ["By r²SCAN+rVV10 at 250 °C its product mostly falls back, so its rate rests on the assumed further step, and would be higher if that is quicker."]}}, "other_reactions": [{"equation": "O–H* + IMe → O* and (IMe·H)* (one of its paths)", "doubts": ["Some of these results are doubtful; see the notes after them."], "r²SCAN+rVV10": {"reaction_energy_eV": -1.51}, "notes_on_the_results": {"doubts": ["No barrier was found.", "At 250 °C its product mostly falls back.", "Its reaction energy is that of a lower form of the product, to which no way was calculated."]}}]}}, "inhibitor_layers": {"Ru(0001)": {"form": "a layer of C₅H₇N₂ from IMe, held by C–Ru bonds (IMe → C₅H₇N₂* + ½ H₂)", "molecules_in_the_cell": 6, "molecules_per_nm2": 3.8, "height_Å": 5.3, "bonds_to_the_face": {"C–Ru": {"for_each_molecule": 2.2, "mean_Å": 2.13}}, "share_of_the_face_hidden_from_above": 0.98, "widest_opening_from_above_Å": 0.9, "widest_opening_with_one_missing_Å": 2.9, "energy_of_adding_the_first_eV": {"r²SCAN+rVV10": -2.67, "rev-vdW-DF2": -2.42, "optB88-vdW": -2.41, "spread": "0.26 eV (10%)"}, "loss_by_H₂O": {"equation": "C₅H₇N₂* + H₂O → IMe + OH* (one of its paths)", "doubts": ["Some of these results are doubtful; see the notes after them."], "reaction_energy_with_the_by_product_in_the_gas_eV": {"r²SCAN+rVV10": 1.43, "rev-vdW-DF2": 1.29, "optB88-vdW": 1.29, "spread": "0.14 eV (10%)"}, "vibrations": "calculated", "notes_on_the_results": {"doubts": ["A stretch of its way has no located saddle, and a higher one may lie there.", "The layer is crowded, in that its weakest molecule gains 1.6 eV less than a lone one in r²SCAN+rVV10. Any one molecule's loss can relieve that, so a fast loss may only thin the layer."]}}}, "HfO₂": {"form": "a layer of C₅H₉N₂ from IMe, in place of some of the face's H (IMe + H* → C₅H₉N₂*)", "doubts": ["Some of these results are doubtful; see the notes after them."], "molecules_in_the_cell": 1, "molecules_per_nm2": 0.8, "height_Å": 2.0, "share_of_the_face_hidden_from_above": 0.33, "widest_opening_from_above_Å": 7.9, "face's_protons_left_in_the_cell": {"O–H": 7}, "energy_of_adding_the_first_eV": {"r²SCAN+rVV10": -1.89, "rev-vdW-DF2": -1.8, "optB88-vdW": -2.07, "HSE06-D3(BJ)": -1.92, "ωB97M-V": -1.84, "spread": "0.27 eV (14%)"}, "notes_on_the_results": {"doubts": ["The layer that we call full hides 33% of the face, not counting the face's own groups, and has an opening 7.9 Å wide. One more molecule can be added, and only our criterion on its energy stops the layer there."]}}}, "precursor_on_a_full_layer": {"Ru(0001)": {"cell": "1.57 nm², with 184 atoms in the slab and its layer, 2×2 k-points and a cutoff of 510 eV", "not_searched": ["No attack on the inhibitor was searched, since none of the usual sorts suits it and this precursor."], "whole_molecule": {"held_by": "no bond or hydrogen bond, going by distances", "shortest_distances_Å": {"its Cl to an inhibitor's H": 2.7}, "height_of_its_Hf_above_the_undisturbed_layer's_highest_heavy_atom_Å": 3.2, "bader_charge_of_the_bound_molecule_e": -0.24, "binding_energy_eV": {"r²SCAN+rVV10": -0.51, "rev-vdW-DF2": -0.46, "optB88-vdW": -0.63, "spread": "0.17 eV (33%)"}, "vibrations": "estimated", "desorption": {"log10_prefactor_per_second_at_250_C": 16.5, "log10_rate_constant_per_second": {"r²SCAN+rVV10": [11.7, 12.6, "at once"], "rev-vdW-DF2": [12.3, "at once", "at once"], "optB88-vdW": [10.3, 11.5, 12.3], "spread": [2.0, null, null]}}}, "fastest_reaction_by_r²SCAN+rVV10_at_250_C": {"equation": "HfCl₄ → HfCl₃* + Cl*", "doubts": ["Some of these results are doubtful; see the notes after them."], "sort": "scission of its Hf–Cl bond", "lengths_at_its_top_Å": {"Hf–Cl, parting": 3.48}, "vibrations": "from the clean face and estimated", "log10_prefactor_per_second_at_250_C": 12.0, "notes_on_the_results": {"doubts": ["By r²SCAN+rVV10 at 250 °C its product mostly falls back, so its rate rests on the assumed further step, and would be higher if that is quicker.", "Its saddle wasn't followed down to the reactants and the products."]}}}, "HfO₂": {"note": "These take the layer as given, though r²SCAN+rVV10 doesn't show it to stay at 250 or 350 °C.", "cell": "1.19 nm², with 120 atoms in the slab and its layer, 1×1 k-points and a cutoff of 540 eV", "not_searched": ["No attack on the inhibitor was searched, since none of the usual sorts suits it and this precursor."], "whole_molecule": {"held_by": "bonding of its Hf to the face's O, bonding of its Cl to the face's Hf and hydrogen bonding of its Cl to the face's H", "shortest_distances_Å": {"its Cl to the face's Hf": 2.87, "its Hf to the face's O": 2.1}, "height_of_its_Hf_above_the_undisturbed_layer's_highest_heavy_atom_Å": 0.3, "bader_charge_of_the_bound_molecule_e": -0.18, "binding_energy_eV": {"r²SCAN+rVV10": -3.28, "rev-vdW-DF2": -2.82, "optB88-vdW": -3.06, "HSE06-D3(BJ)": -3.48, "ωB97M-V": -3.44, "spread": "0.66 eV (20%)"}, "vibrations": "estimated", "desorption": {"log10_prefactor_per_second_at_250_C": 18.2, "log10_rate_constant_per_second": {"r²SCAN+rVV10": [-20.7, -13.3, -8.2], "rev-vdW-DF2": [-15.2, -8.8, -4.4], "optB88-vdW": [-18.1, -11.2, -6.5], "HSE06-D3(BJ)": [-23.1, -15.2, -9.8], "ωB97M-V": [-22.5, -14.7, -9.5], "spread": [7.9, 6.4, 5.4]}}}, "other_reactions": [{"equation": "HfCl₄ → HfCl₃* + Cl*", "doubts": ["Some of these results are doubtful; see the notes after them."], "notes_on_the_results": {"doubts": ["Its top is a constrained structure, and no saddle.", "At 250 °C its product mostly falls back.", "No top was located before its product, and none is given. A constrained structure beyond that product stands in for one in its rates, which would be about the same without it."]}}]}}, "precursor_on_a_layer_with_one_molecule_missing": {"Ru(0001)": "Its search failed, or found no lasting reaction though the full layer's did, so no value is given.", "HfO₂": "The cell holds one molecule, so this is the clean surface."}, "comparison": {"about": "These are calculated steps on ideal slabs, and no forecast of whether or where a film grows, even where the methods agree. A rule that we built on such steps called 22 of 50 published cases of selective deposition rightly (44%), where always saying “no selectivity” gets 25. What follows comes from the same states as the rates above. The precursor's uptake is how often an empty site gains it for at least a second. Where the bound molecule stays that long, every collision is assumed to count, less any that a calculated saddle before that state turns back. Otherwise it's the collisions times the chance of its likeliest reaction that leaves its central atom there. It has a range where a product can fall back or carry that atom off, or where the whole molecule, if it ignored its neighbours, would fill most sites but leaves within a second, as the further step that uses that state up takes a second or no time. Where r²SCAN+rVV10 has a by-product leave within that second, its calculated exit is the further step, and gives no range. By our own criterion the inhibitor stays where a lone molecule takes the layer's form within 100 s at 100 Pa, and then can't return to the gas within a second. A form that loses an H to a metal, or an acidic one to a bare metallic nitride's N or a metal's adsorbed O (whose hop to the metal is assumed), stays instead unless it's over 0.2 eV uphill in free energy, with that H adsorbed or gone as H₂ at 0.1 Pa, and always where we lack the H's energy. The layer is then taken to be complete, unless heat removes one of its molecules, or takes one over the top of a scission on a metal (other than a β hydrogen's), within a second, which may only thin it, and the precursor then has no rate. Nor has it where a form that wouldn't last crosses such a top, or loses one of two fragments other than H, sooner than it returns to the gas. Otherwise, where no form stays the surface is taken to be clean, though a few molecules may still break there, and where only another form does, whose layer wasn't calculated, the precursor has no rate. A layer is full by our own cut-off on what a further molecule gains, and a missing molecule's site is as it was before the inhibitor came. Further bonds, cross-links and reactions of a molecule's leftover ligands are left out, and only a few sorts of loss were searched. A form that has given off a by-product is assumed not to return, though on a hydroxylated oxide it might, by taking a neighbouring OH's proton.", "the_inhibitor's_fate": {"Ru(0001)": {"note": "These leave out its decomposition, which has no calculated rate.", "r²SCAN+rVV10": ["stays unless it decomposes", "stays unless it decomposes", "stays unless it decomposes"], "rev-vdW-DF2": ["stays unless it decomposes", "stays unless it decomposes", "stays unless it decomposes"], "optB88-vdW": ["stays unless it decomposes", "stays unless it decomposes", "stays unless it decomposes"]}, "HfO₂": {"note": "These leave out its decomposition, which has no calculated rate.", "r²SCAN+rVV10": ["stays", "doesn't stay", "doesn't stay"], "rev-vdW-DF2": ["stays", "doesn't stay", "doesn't stay"], "optB88-vdW": ["stays", "stays", "doesn't stay"], "HSE06-D3(BJ)": ["stays", "doesn't stay", "doesn't stay"], "ωB97M-V": ["stays", "doesn't stay", "doesn't stay"]}}, "log10_of_the_precursor's_uptake_on_Ru(0001)_over_that_on_HfO₂": {"without the inhibitor": {"r²SCAN+rVV10": [0.0, 0.0, 0.0], "rev-vdW-DF2": [0.0, 0.0, 0.0], "optB88-vdW": [0.0, 0.0, 0.0], "spread": [0.0, 0.0, 0.0]}}, "at_250_C": {"the inhibitor": "By r²SCAN+rVV10, on Ru(0001) the inhibitor stays unless it decomposes, and on HfO₂ it doesn't stay. On Ru(0001) no rate is given for the layer's loss by heat. By optB88-vdW, on HfO₂ it stays.", "without the inhibitor": "By r²SCAN+rVV10, on Ru(0001) the precursor binds by 2.9 eV and stays, and is assumed to be taken up at every collision, which is an upper limit, as any barrier on its way in is left out. On HfO₂ the precursor binds by 2.8 eV and stays, and is assumed to be taken up at every collision, which is an upper limit, as any barrier on its way in is left out. Its calculated uptake is within tenfold on the two by all 3 methods. It's over 1 s⁻¹ on both by all 3 methods."}}}